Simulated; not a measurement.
{"formula": "Tl3AsO4", "space_group": "P6_3", "property": "lattice thermal conductivity", "of": {"temperature_K": 300}, "method": {"name": "the phonons' Boltzmann equation with three-phonon, four-phonon and isotope scattering, and wave-like tunnelling between branches, on forces from r²SCAN", "program": "The DFT code, phono3py 4.13 and FourPhonon 1.3, with our own scripts for the force constants", "known_error": "In our test of r²SCAN near 300 K on 7 crystals with such strongly damped phonons, it was typically a factor of 1.4 from the measured value, and mostly too low."}, "notes": ["The crystal is taken as perfectly ordered, and any mixing of its elements on one kind of site, as in a solid solution, would usually lower the conductivity, and greatly if their masses differ widely.", "The conductivity is a mean over directions, for the perfect lattice as it is at 0 K, whether or not that survives to this temperature.", "The force constants were fitted to the forces in 86 randomly displaced supercells, with Born charges found by perturbation theory with r²SCAN.", "The strongest bonds set the cubic forces' share, which says little of a loosely held atom.", "The carriers' medians are weighted by the heat that each mode carries, and that of the free path needn't be the product of the other two. These medians follow whichever modes still carry the heat, so more scattering can raise them.", "The carriers' speed along a direction is only its part that way, and the figures that name no direction are of the mean.", "Branches are counted from the lowest at each wavevector.", "The phonons' mesh has 539 wavevectors, and a listed mode's share of the heat is that of all its equivalent wavevectors together. The modes nearest Γ also stand for the longer waves that the mesh misses, so their shares, and those of the lowest frequencies, depend on the mesh. The four-phonon rates are sampled at random, so the lifetime and share of a mode that is scattered mostly that way can be far off.", "Tunnelling between branches is in the conductivity, and is left out of the shares of the heat and of the medians.", "Wavevectors q are in the reciprocal axes of the conventional cell.", "The vibrations are calculated without spin–orbit coupling, which can shift them with such heavy atoms.", "The remaining notes are on the crystal's structure and ground state.", "The gap in r²SCAN is typically 20 to 30% too narrow, by our tests."], "caution": "Some of these results are doubtful; see the notes after them.", "structure": {"cell": {"a": 8.737, "c": 5.206}, "sites": [["Tl", "6c", 0.089, 0.3623, 0], ["As", "2b", "1/3", "2/3", 0.4849], ["O", "2b", "1/3", "2/3", 0.1552], ["O", "6c", 0.1249, 0.5253, 0.5853]], "relaxed_in": "r²SCAN", "starting_structure": "a calculated one from the Materials Project"}, "values": {"conductivity_W_per_m_K": 0.66, "conductivity_by_axis_W_per_m_K": {"a": 0.48, "b": 0.48, "c": 1.0}, "isotopically_pure_conductivity_W_per_m_K": 0.67, "conductivity_in_100_nm_grains_W_per_m_K": 0.57, "conductivity_by_axis_within_one_100_nm_grain_W_per_m_K": {"a": 0.42, "b": 0.42, "c": 0.88}, "frequency_below_which_heat_is_carried_in_100_nm_grains_cm-1": {"50%": 20, "90%": 135}, "percent_of_heat_by_the_lowest_three_branches_in_100_nm_grains": 71, "lattice_thermal_diffusivity_mm2_per_s": 0.41, "isochoric_heat_capacity_MJ_per_m3_K": 1.61, "heat_carriers": {"median_free_path_nm": 12, "median_speed_km_per_s": 1.1, "median_lifetime_ps": 12, "percent_of_heat_capacity_that_carries_half_the_heat": 1.1}, "heat_carriers_along_the_best_direction": {"median_speed_km_per_s": 1.1, "median_lifetime_ps": 11, "percent_of_heat_capacity_that_carries_half_the_heat": 0.8}, "heat_carriers_along_the_worst_direction": {"median_speed_km_per_s": 0.79, "median_lifetime_ps": 14, "percent_of_heat_capacity_that_carries_half_the_heat": 0.32}, "frequency_below_which_heat_is_carried_cm-1": {"50%": 17, "90%": 108}, "percent_of_heat_by_frequency_cm-1": {"0 to 50": 84, "50 to 100": 5, "100 to 150": 2, "150 to 200": 1, "200 to 250": 0, "250 to 300": 0, "300 to 350": 2, "350 to 400": 2, "over 400": 3}, "percent_of_heat_by_branch": {"1": 28, "2": 27, "3": 22, "4": 2, "5": 1, "6": 1, "7 to 48": 20}, "modes_that_carry_the_most_heat": [{"branch": 3, "at": "q = (1/7, 0, 0)", "equivalent_wavevectors": 6, "frequency_cm-1": 10, "speed_km_per_s": 1.5, "lifetime_ps": 42, "percent_of_heat": 4.5}, {"branch": 2, "at": "q = (1/7, 0, 0)", "equivalent_wavevectors": 6, "frequency_cm-1": 8, "speed_km_per_s": 1.4, "lifetime_ps": 50, "percent_of_heat": 4.4}, {"branch": 1, "at": "q = (1/7, 0, 1/11)", "equivalent_wavevectors": 12, "frequency_cm-1": 7, "speed_km_per_s": 1.1, "lifetime_ps": 40, "percent_of_heat": 4.4}, {"branch": 2, "at": "q = (1/7, 0, 1/11)", "equivalent_wavevectors": 12, "frequency_cm-1": 10, "speed_km_per_s": 1.2, "lifetime_ps": 37, "percent_of_heat": 4.3}, {"branch": 3, "at": "q = (1/7, 0, 1/11)", "equivalent_wavevectors": 12, "frequency_cm-1": 16, "speed_km_per_s": 1.9, "lifetime_ps": 12, "percent_of_heat": 3.4}, {"branch": 3, "at": "q = (0, 0, 1/11)", "equivalent_wavevectors": 2, "frequency_cm-1": 13, "speed_km_per_s": 2.1, "lifetime_ps": 41, "percent_of_heat": 3.0}, {"branch": 1, "at": "q = (1/7, 0, 2/11)", "equivalent_wavevectors": 12, "frequency_cm-1": 14, "speed_km_per_s": 1.3, "lifetime_ps": 24, "percent_of_heat": 2.6}, {"branch": 1, "at": "q = (1/7, 0, 0)", "equivalent_wavevectors": 6, "frequency_cm-1": 6, "speed_km_per_s": 0.85, "lifetime_ps": 66, "percent_of_heat": 2.3}], "heat_capacity_weighted_anharmonic_linewidth_percent_of_frequency": 5.1, "that_linewidth_without_four_phonon_scattering_percent": 2.9, "cubic_forces_at_classical_thermal_displacements_percent_of_harmonic": 18, "four_phonon_percent_of_heat_carrying_phonons_scattering": 28, "tunnelling_percent_of_conductivity": 26}, "ground_state": {"method": "r²SCAN", "program": "dft", "energy_above_hull_meV_per_atom": 0, "magnetic_order": "none"}, "notes_on_the_results": {"notes": ["The conductivity would be 36% higher without four-phonon scattering, and unchanged in the relaxation-time approximation.", "Our own correction for the longest sound waves, which phono3py's mesh samples poorly, gives 10% of the conductivity.", "The grains' walls are taken to scatter every phonon. The conductivity in grains includes 0.18 W/(m K) of tunnelling, which was calculated again with the walls' scattering added to the modes' widths. The values by axis within one grain include tunnelling.", "Tunnelling isn't calculated again for the mean values without four-phonon scattering and with one isotope of each element, but is held at 0.17 W/(m K).", "By the fitted force constants, the lowest optical mode at Γ is 32 cm⁻¹, moving the atoms mostly perpendicular to c, with 91% of its kinetic energy on Tl; and the lowest mode of the waves that double the cell, at M, is 13 cm⁻¹, moving the atoms mostly perpendicular to c, with 82% of its kinetic energy on Tl. Under 40 cm⁻¹ the fit can be off by tens of cm⁻¹, and can hide a weak instability. A mode can be low because its atoms are heavy, so these shares needn't show which atom is held most loosely.", "At 300 K its phonons are strongly damped. Heat then also shifts their frequencies, which is left out, and can change the value by a third or more.", "A separate calculation of its harmonic spectrum, by frozen waves, found no imaginary mode at its own wavevectors."]}, "run_times": {"this_property": ["Drawing of randomly displaced supercells: 2 s on 4 vCPUs (AMD EPYC).", "r²SCAN single point, 12 runs: from 20 s to 28 s (both of those: 48 atoms, 4 k-points) on 4 vCPUs (AMD EPYC), summing to 4.5 min.", "r²SCAN single point, 78 runs: from 9 s (80 atoms, 2 k-points) to 35 s (80 atoms, 4 k-points) on 16 vCPUs, summing to 20 min.", "r²SCAN DFPT permittivity and Born charges with their ground state (16 atoms, 45 k-points, further k-points of its own for the field's response): 22 s on 16 vCPUs (AMD EPYC).", "phono3py and FourPhonon, phonon Boltzmann transport with three-phonon scattering and randomly sampled four-phonon processes, after a fit of force constants to given forces (16 atoms, 539 three-phonon q-points): 3.5 min on 16 vCPUs (Intel Xeon).", "Together these used 6.6 vCPU-hours."]}}